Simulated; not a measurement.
{"formula": "CoRuO4", "space_group": "Pnc2", "property": "band gap", "method": {"name": "HSE06, without phonons or spin–orbit coupling", "program": "dft", "known_error": "In our tests on 44 magnetic insulators of 3d metals, HSE06 missed the measured gap, mostly an edge of absorption, by 0.7 eV on average, and was usually too wide."}, "notes": ["An atomic sphere holds only a third to three quarters of a 4d or 5d ion's spin.", "Coordinates of k are in the reciprocal axes of the conventional cell.", "The remaining notes are on the crystal's structure and ground state.", "r²SCAN+U can choose the wrong magnetic order, or give one to a crystal that really has none."], "caution": "Some of these results are doubtful; see the notes after them.", "values": {"band_gap_eV": 0.5, "gap_type": "indirect", "valence_top_at": "zone-boundary point k = (0, 0.5, 0.5)", "conduction_bottom_at": "Γ", "least_direct_gap_eV": 0.91, "least_direct_gap_at": "zone-boundary point k = (0, 0.5, 0.5)", "sizes_of_the_largest_moments_within_atomic_spheres_μB": {"Co": 2.07, "Ru": 1.36}}, "structure": {"cell": {"a": 5.019, "b": 4.383, "c": 5.545}, "sites": [["Co", "2a", 0, 0, 0], ["Ru", "2b", 0.5, 0, 0.3024], ["O", "4c", 0.1825, 0.2261, 0.2719], ["O", "4c", 0.3444, 0.7452, 0.5386]], "relaxed_in": "r²SCAN+U (U = 2.3 eV on Co)", "starting_structure": "a calculated one from the Alexandria database"}, "ground_state": {"method": "r²SCAN+U", "program": "dft", "energy_above_hull_meV_per_atom": 63, "band_gap_eV": 0.0, "magnetic_order": "antiferromagnetic"}, "notes_on_the_results": {"notes": ["HSE06 can hold up moments and open a false gap in a compound of a 4d or 5d metal that is really a metal, as many ruthenates and molybdates are.", "The remaining notes are on the crystal's structure and ground state.", "Another structure of this formula, one from our own calculations in space group Cmmm, lies 34 meV per atom below the crystal.", "The crystal comes out as a metal with its U, which suits insulators: a U favours moments, and an order of charges or orbitals that would open a gap can be missed.", "The ground state leaves out spin–orbit coupling, which is strong on Ru, and can change or remove the moments, and with them the order and any gap."]}, "run_times": {"this_property": ["HSE06 single point with band energies, 3 runs (12 atoms, 108 k-points, spin-polarised): from 47 s (bands at 4 k-points) to 1.9 min (bands at 15 k-points) on 16 vCPUs, summing to 4.3 min.", "PBEsol+U single point, 6 runs (12 atoms, 24 k-points, spin-polarised): 5 to 14 s each on 4 vCPUs (Intel Xeon), summing to 59 s.", "PBEsol+U search for the lowest filling of the orbitals (12 atoms, 24 k-points, spin-polarised, light settings): 52 s on 4 vCPUs (Intel Xeon).", "Together these used 76 vCPU-minutes."]}}